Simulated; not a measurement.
{"material": "amorphous Ti₁O₁.₄₅N₀.₃₆ on monolayer WS₂", "family": "amorphous insulators on monolayer channels", "design": {"channel": "WS2", "host": "Ti", "guest": null, "share": 0.3, "nitrogen": 0.2}, "what": "one periodic stack of amorphous Ti₁O₁.₄₅N₀.₃₆ and monolayer WS₂, with two interfaces", "formula": "Ti42W12H8N16O64S24", "method": "A stack is periodic, with one perfect trigonal prismatic sheet of 12 formula units between the two faces of a film of the insulator. The film was melted and quenched alone by the learned potential PET-MAD, with every mass set to 25 u, and four hydrogens on each face, which extra anions balance (two H₂O in an oxide). Restraints kept it within 21 Å, the anions apart, and each hydrogen on an anion near its face. That potential, with D3's dispersion, laid the sheet on the film and set the stack's height. Then r²SCAN+rVV10 relaxed its atoms for up to about eight steps at Γ, and r²SCAN at one other k-point lined up the sheet and the film's middle by the potentials at their atoms. The insulator's edges are medians over 6 cells of the glass alone, which PET-MAD quenched and r²SCAN relaxed. They are from PBE0 with 1/ε∞ of exact exchange, in one snapshot of PET-MAD's zero-point and 300 K vibrations. The sheet is cut from the 2H crystal, as r²SCAN+rVV10 relaxes that. Its edges are the free sheet's in HSE06, each moved as spin–orbit coupling moves r²SCAN's. The code is our DFT code, but for the crystal, the spin–orbit shifts and the glass's ε∞, which are VASP's.", "check_against_measurements": {"summary": "This method failed its check, against 20 barriers for holes by photoemission on MoS₂ and WS₂ of one or more layers. A change of insulator was 1.31 eV off (root mean square), where 0.5 was allowed and predicting no change gives 1.28. The values were 1.0 eV off, and the worst, one each of TiO₂ and ZnO, 2.5 eV. Three changes of channel on silica were 0.95 eV off, against 0.57. Six conduction edges by internal photoemission were from 0.4 eV too low to 1.4 eV too high. These figures are from before hydrogen was tethered to the anions in the melt. The channel's gap, which the barrier for electrons subtracts, is unchecked, as are the density, the permittivity and the bonds.", "properties": {}}, "caveats": ["The barriers rest on the dipoles of the film's faces, which the potential and the assumed amount of hydrogen set, and the standard errors leave that out. The potential feels no long-range field, and nothing keeps a film unpolarised. So a stack's barriers are for the film's middle, between faces whose own can differ by 2 eV. An insulator that is grown on a sheet may meet it quite differently, and its screening of the sheet's gap isn't included.", "A stack has a gap if r²SCAN gives it over 0.3 eV at its one k-point. The others are averaged in, and the mean is unsound if they are the majority.", "By our own rule, a cell is partly crystallised if its cations' strongest Bragg peak is over half a perfect crystal's. Glassy ones have 0.15 to 0.4 of it, and some lie between.", "The hybrid's gaps of these glasses can miss those of real films by about 2 eV either way. Silica's is 9.9 eV against a measured 8.9 (Afanas'ev and Stesmans, 2000).", "The quick quench leaves defects in some films, such as molecules of water, or silicon with under four anions."], "this_stack": {"electron_barrier_ev": -0.254, "hole_barrier_ev": 1.601, "r2scan_gap_at_one_k_point_ev": 1.458}, "mean_of_all_stacks": {"electron_barrier_ev": -0.058, "hole_barrier_ev": 1.405, "percent_with_a_gap": 100.0}, "partly_crystallised": false, "strongest_bragg_peak_of_the_cations": 0.199, "closest_pair_across_without_hydrogen": {"atoms": "S–O", "angstrom": 2.99}, "hydrogens_on_no_anion": 0, "oxygens_with_two_or_more_hydrogens": 0, "quench_ps": 14.4, "structure_from_learned_potential": {"lattice_angstrom": [[10.97, 0.0, 0.0], [-5.485, 9.5, 0.0], [0.0, 0.0, 22.893]], "sites_fractional": [["W", 0.1677, 0.6267, 0.0547], ["S", 0.8353, 0.2942, 0.9852], ["S", 0.8334, 0.2913, 0.1215], ["W", 0.3335, 0.9587, 0.0536], ["S", 0.0014, 0.6265, 0.9866], ["S", 0.0002, 0.6256, 0.1232], ["W", 0.1661, 0.1251, 0.0544], ["S", 0.8338, 0.7914, 0.9857], ["S", 0.8332, 0.7935, 0.1226], ["W", 0.3334, 0.4586, 0.0542], ["S", 0.0013, 0.1263, 0.9855], ["S", 0.9997, 0.1254, 0.1221], ["W", 0.5005, 0.7934, 0.0538], ["S", 0.1674, 0.4598, 0.9862], ["S", 0.1676, 0.4591, 0.1225], ["W", 0.5006, 0.2924, 0.0543], ["S", 0.1659, 0.9587, 0.9862], ["S", 0.1682, 0.9598, 0.1225], ["W", 0.668, 0.6257, 0.0543], ["S", 0.3333, 0.292, 0.9868], ["S", 0.3333, 0.2919, 0.1224], ["W", 0.8336, 0.9589, 0.0535], ["S", 0.5009, 0.6262, 0.9863], ["S", 0.5002, 0.6253, 0.1212], ["W", 0.6676, 0.1261, 0.0528], ["S", 0.3334, 0.7922, 0.9856], ["S", 0.3349, 0.7941, 0.1224], ["W", 0.8341, 0.4594, 0.0542], ["S", 0.4993, 0.1261, 0.9852], ["S", 0.5013, 0.1252, 0.1212], ["W", 0.9998, 0.792, 0.0547], ["S", 0.6667, 0.4588, 0.9861], ["S", 0.6668, 0.4587, 0.1227], ["W", 0.0004, 0.2923, 0.0541], ["S", 0.6667, 0.9585, 0.9847], ["S", 0.6676, 0.9606, 0.1211], ["O", 0.6771, 0.9021, 0.643], ["O", 0.7049, 0.6884, 0.623], ["O", 0.2852, 0.3842, 0.3401], ["Ti", 0.3751, 0.0855, 0.4181], ["O", 0.2481, 0.1418, 0.8715], ["Ti", 0.8456, 0.8856, 0.6597], ["N", 0.0029, 0.0742, 0.6561], ["Ti", 0.2032, 0.4371, 0.2732], ["O", 0.2548, 0.8873, 0.285], ["O", 0.2107, 0.32, 0.5823], ["O", 0.3957, 0.4619, 0.2496], ["Ti", 0.2396, 0.7783, 0.4607], ["N", 0.8207, 0.3664, 0.3799], ["O", 0.168, 0.1331, 0.7721], ["O", 0.2947, 0.1261, 0.3552], ["Ti", 0.5666, 0.9723, 0.3962], ["Ti", 0.1208, 0.8165, 0.6811], ["Ti", 0.2352, 0.6085, 0.6011], ["Ti", 0.6994, 0.4205, 0.412], ["Ti", 0.4537, 0.6289, 0.8045], ["N", 0.0835, 0.4308, 0.3374], ["O", 0.6052, 0.9077, 0.5398], ["Ti", 0.3968, 0.0859, 0.642], ["Ti", 0.69, 0.7195, 0.4257], ["O", 0.5102, 0.5277, 0.4102], ["Ti", 0.0037, 0.7833, 0.397], ["Ti", 0.9075, 0.2708, 0.3032], ["N", 0.207, 0.9811, 0.6422], ["O", 0.1205, 0.0482, 0.5368], ["N", 0.1802, 0.9046, 0.4344], ["O", 0.6591, 0.0409, 0.7424], ["Ti", 0.9272, 0.55, 0.5421], ["N", 0.5699, 0.4446, 0.6746], ["O", 0.6516, 0.8446, 0.388], ["O", 0.942, 0.7761, 0.6623], ["O", 0.6727, 0.1569, 0.5341], ["N", 0.8503, 0.9181, 0.742], ["O", 0.5367, 0.7787, 0.2269], ["O", 0.0481, 0.6689, 0.3461], ["O", 0.5901, 0.3823, 0.3351], ["O", 0.4849, 0.3272, 0.8029], ["O", 0.7837, 0.621, 0.7459], ["O", 0.7968, 0.1928, 0.6397], ["O", 0.791, 0.6159, 0.4052], ["O", 0.4345, 0.1166, 0.5595], ["Ti", 0.1446, 0.9654, 0.8291], ["O", 0.5182, 0.1049, 0.3644], ["Ti", 0.5768, 0.2937, 0.5249], ["N", 0.8248, 0.5118, 0.8633], ["O", 0.6165, 0.652, 0.3112], ["O", 0.1649, 0.6977, 0.64], ["O", 0.1272, 0.8518, 0.7605], ["Ti", 0.2668, 0.7445, 0.3192], ["N", 0.9262, 0.197, 0.5289], ["O", 0.7154, 0.1277, 0.2975], ["O", 0.8382, 0.5037, 0.6131], ["O", 0.0387, 0.6295, 0.4608], ["O", 0.4709, 0.9571, 0.6294], ["O", 0.2907, 0.4398, 0.7736], ["O", 0.2001, 0.4886, 0.6643], ["O", 0.9956, 0.8859, 0.3383], ["Ti", 0.9581, 0.8892, 0.5201], ["O", 0.2365, 0.8789, 0.8571], ["Ti", 0.9838, 0.0215, 0.2989], ["Ti", 0.3132, 0.2888, 0.8228], ["O", 0.3458, 0.2393, 0.6393], ["Ti", 0.532, 0.8896, 0.7021], ["O", 0.2603, 0.6839, 0.398], ["O", 0.6382, 0.6992, 0.8291], ["O", 0.0344, 0.3033, 0.2421], ["Ti", 0.4052, 0.4461, 0.4807], ["N", 0.5017, 0.4168, 0.5479], ["Ti", 0.1238, 0.3077, 0.389], ["Ti", 0.4889, 0.4738, 0.3282], ["Ti", 0.2543, 0.7731, 0.797], ["Ti", 0.1167, 0.3475, 0.5213], ["N", 0.8117, 0.3804, 0.262], ["Ti", 0.5821, 0.3373, 0.7359], ["Ti", 0.4689, 0.9588, 0.5436], ["O", 0.4716, 0.1713, 0.2527], ["O", 0.8056, 0.9316, 0.2695], ["Ti", 0.0051, 0.1053, 0.7371], ["Ti", 0.7745, 0.079, 0.5774], ["O", 0.1266, 0.5906, 0.7718], ["Ti", 0.7646, 0.5813, 0.664], ["O", 0.6241, 0.6886, 0.4991], ["Ti", 0.6228, 0.2316, 0.2994], ["O", 0.0746, 0.4934, 0.5558], ["O", 0.4875, 0.1601, 0.7112], ["O", 0.3592, 0.8597, 0.7328], ["O", 0.4358, 0.6298, 0.6052], ["O", 0.8365, 0.9182, 0.5652], ["O", 0.7596, 0.3583, 0.7362], ["Ti", 0.7944, 0.2166, 0.7173], ["Ti", 0.6268, 0.8239, 0.2963], ["O", 0.9527, 0.7292, 0.5419], ["N", 0.438, 0.9522, 0.4547], ["Ti", 0.8079, 0.7649, 0.794], ["Ti", 0.4315, 0.431, 0.6187], ["Ti", 0.0134, 0.5121, 0.3929], ["Ti", 0.6106, 0.7533, 0.5754], ["N", 0.5059, 0.2701, 0.4512], ["N", 0.9773, 0.2639, 0.7453], ["O", 0.736, 0.1023, 0.4265], ["O", 0.3852, 0.4635, 0.8684], ["O", 0.9592, 0.8616, 0.8465], ["O", 0.4685, 0.85, 0.3269], ["N", 0.775, 0.4119, 0.4945], ["Ti", 0.1625, 0.1289, 0.6087], ["Ti", 0.1428, 0.448, 0.7387], ["O", 0.0317, 0.3748, 0.4465], ["Ti", 0.2869, 0.0654, 0.2812], ["O", 0.2542, 0.6233, 0.2618], ["O", 0.1419, 0.083, 0.2516], ["O", 0.8875, 0.8528, 0.4453], ["O", 0.3141, 0.5289, 0.506], ["O", 0.375, 0.7212, 0.8348], ["O", 0.3037, 0.7802, 0.5399], ["N", 0.9847, 0.1594, 0.349], ["O", 0.5026, 0.7231, 0.7333], ["Ti", 0.8226, 0.2502, 0.4739], ["O", 0.2206, 0.2944, 0.4593], ["H", 0.4529, 0.5299, 0.22], ["H", 0.4371, 0.7462, 0.2234], ["H", 0.8157, 0.3746, 0.2175], ["H", 0.8508, 0.4832, 0.273], ["H", 0.8643, 0.5143, 0.823], ["H", 0.88, 0.6084, 0.8818], ["H", 0.723, 0.487, 0.8589], ["H", 0.4479, 0.4789, 0.9007]]}, "structure_after_r2scan": {"lattice_angstrom": [[10.97, 0.0, 0.0], [-5.485, 9.5, 0.0], [0.0, 0.0, 22.893]], "sites_fractional": [["W", 0.2025, 0.619, 0.0557], ["S", 0.8703, 0.2863, 0.9865], ["S", 0.8678, 0.2837, 0.1234], ["W", 0.3691, 0.9522, 0.055], ["S", 0.0364, 0.6193, 0.9872], ["S", 0.0359, 0.6181, 0.1247], ["W", 0.202, 0.1186, 0.056], ["S", 0.8694, 0.7843, 0.9874], ["S", 0.8696, 0.7861, 0.1247], ["W", 0.3692, 0.4513, 0.056], ["S", 0.0359, 0.1187, 0.987], ["S", 0.0345, 0.1179, 0.1242], ["W", 0.5358, 0.786, 0.0553], ["S", 0.2026, 0.4518, 0.9875], ["S", 0.2031, 0.4524, 0.1244], ["W", 0.5358, 0.2847, 0.056], ["S", 0.2013, 0.9523, 0.9875], ["S", 0.2037, 0.9526, 0.1245], ["W", 0.7035, 0.6183, 0.0562], ["S", 0.3696, 0.2852, 0.9878], ["S", 0.3691, 0.2844, 0.1248], ["W", 0.8689, 0.9518, 0.0554], ["S", 0.537, 0.6184, 0.9878], ["S", 0.5364, 0.6189, 0.1236], ["W", 0.7025, 0.1181, 0.0544], ["S", 0.3686, 0.7851, 0.9865], ["S", 0.3689, 0.7863, 0.1234], ["W", 0.8695, 0.4521, 0.0555], ["S", 0.5353, 0.119, 0.9863], ["S", 0.5368, 0.1174, 0.1235], ["W", 0.0361, 0.7853, 0.0562], ["S", 0.702, 0.4514, 0.9876], ["S", 0.7026, 0.4513, 0.1246], ["W", 0.0358, 0.285, 0.0558], ["S", 0.7026, 0.9512, 0.9861], ["S", 0.7025, 0.9526, 0.1235], ["O", 0.6601, 0.9014, 0.6439], ["O", 0.694, 0.6934, 0.6236], ["O", 0.2793, 0.3897, 0.3417], ["Ti", 0.3654, 0.0832, 0.417], ["O", 0.2297, 0.15, 0.8717], ["Ti", 0.8304, 0.8889, 0.6607], ["N", 0.9901, 0.0794, 0.657], ["Ti", 0.2001, 0.4364, 0.2727], ["O", 0.2502, 0.8882, 0.2857], ["O", 0.1975, 0.3204, 0.5812], ["O", 0.3902, 0.457, 0.2501], ["Ti", 0.2316, 0.7713, 0.4594], ["N", 0.8062, 0.3662, 0.3867], ["O", 0.1542, 0.142, 0.7716], ["O", 0.2878, 0.1271, 0.3541], ["Ti", 0.5604, 0.974, 0.3944], ["Ti", 0.1073, 0.8198, 0.682], ["Ti", 0.2212, 0.6104, 0.6021], ["Ti", 0.6863, 0.4251, 0.4132], ["Ti", 0.4373, 0.6356, 0.8041], ["N", 0.066, 0.4189, 0.3345], ["O", 0.5928, 0.9098, 0.5403], ["Ti", 0.3843, 0.0862, 0.641], ["Ti", 0.6861, 0.7236, 0.4254], ["O", 0.5088, 0.5271, 0.412], ["Ti", 0.9972, 0.7799, 0.3975], ["Ti", 0.9075, 0.2591, 0.2971], ["N", 0.1942, 0.9824, 0.642], ["O", 0.1026, 0.0432, 0.5375], ["N", 0.1768, 0.9006, 0.4307], ["O", 0.6444, 0.0441, 0.7428], ["Ti", 0.9145, 0.5522, 0.5434], ["N", 0.5563, 0.4488, 0.6729], ["O", 0.6503, 0.8492, 0.3865], ["O", 0.9291, 0.7808, 0.6621], ["O", 0.658, 0.1577, 0.5331], ["N", 0.8354, 0.9236, 0.742], ["O", 0.5281, 0.7756, 0.2288], ["O", 0.0398, 0.6633, 0.3441], ["O", 0.5827, 0.3827, 0.3352], ["O", 0.4643, 0.3281, 0.8006], ["O", 0.7672, 0.6296, 0.7461], ["O", 0.7802, 0.1948, 0.6401], ["O", 0.7846, 0.6194, 0.4045], ["O", 0.4194, 0.1151, 0.5583], ["Ti", 0.1301, 0.9751, 0.8289], ["O", 0.5099, 0.1054, 0.3642], ["Ti", 0.5626, 0.2932, 0.525], ["N", 0.8464, 0.5363, 0.8606], ["O", 0.6107, 0.654, 0.3126], ["O", 0.1489, 0.6998, 0.6385], ["O", 0.11, 0.8617, 0.7602], ["Ti", 0.2577, 0.7427, 0.3195], ["N", 0.9135, 0.2031, 0.5296], ["O", 0.7079, 0.1215, 0.2991], ["O", 0.8304, 0.509, 0.6146], ["O", 0.0272, 0.6302, 0.4582], ["O", 0.4577, 0.9581, 0.6281], ["O", 0.2716, 0.447, 0.775], ["O", 0.185, 0.4898, 0.6648], ["O", 0.9883, 0.8786, 0.3366], ["Ti", 0.9378, 0.8888, 0.5211], ["O", 0.2224, 0.8869, 0.8555], ["Ti", 0.9817, 0.0142, 0.2964], ["Ti", 0.297, 0.2977, 0.8233], ["O", 0.3322, 0.2395, 0.6387], ["Ti", 0.5173, 0.8944, 0.7016], ["O", 0.2481, 0.6735, 0.3973], ["O", 0.6232, 0.7094, 0.8287], ["O", 0.0366, 0.2949, 0.239], ["Ti", 0.388, 0.4324, 0.4776], ["N", 0.4891, 0.4181, 0.5463], ["Ti", 0.1119, 0.3011, 0.3885], ["Ti", 0.4835, 0.4757, 0.3288], ["Ti", 0.2387, 0.7812, 0.7958], ["Ti", 0.1032, 0.3478, 0.5202], ["N", 0.8131, 0.3782, 0.2639], ["Ti", 0.5658, 0.3398, 0.7348], ["Ti", 0.4561, 0.959, 0.5419], ["O", 0.4745, 0.1725, 0.2525], ["O", 0.8035, 0.9338, 0.2673], ["Ti", 0.9898, 0.1116, 0.7378], ["Ti", 0.7601, 0.083, 0.5776], ["O", 0.1081, 0.6008, 0.7677], ["Ti", 0.7535, 0.586, 0.6654], ["O", 0.6317, 0.7038, 0.4998], ["Ti", 0.6219, 0.2314, 0.3005], ["O", 0.066, 0.4978, 0.5543], ["O", 0.4841, 0.1644, 0.7081], ["O", 0.3403, 0.8666, 0.7304], ["O", 0.4219, 0.6272, 0.603], ["O", 0.8231, 0.9262, 0.5672], ["O", 0.7465, 0.3705, 0.7347], ["Ti", 0.7749, 0.2219, 0.7174], ["Ti", 0.6249, 0.8279, 0.296], ["O", 0.9376, 0.7298, 0.541], ["N", 0.4303, 0.9483, 0.453], ["Ti", 0.7938, 0.7728, 0.7954], ["Ti", 0.4164, 0.4313, 0.6167], ["Ti", 0.0019, 0.5079, 0.3911], ["Ti", 0.5992, 0.7558, 0.5754], ["N", 0.4918, 0.2689, 0.4512], ["N", 0.9583, 0.2691, 0.7444], ["O", 0.7274, 0.1035, 0.4277], ["O", 0.3782, 0.4744, 0.8681], ["O", 0.9456, 0.8723, 0.8471], ["O", 0.4594, 0.8457, 0.3282], ["N", 0.7597, 0.4143, 0.4971], ["Ti", 0.1481, 0.1296, 0.609], ["Ti", 0.1246, 0.4544, 0.7392], ["O", 0.0217, 0.3728, 0.4449], ["Ti", 0.2885, 0.0679, 0.2804], ["O", 0.2481, 0.6205, 0.2623], ["O", 0.1421, 0.0805, 0.2502], ["O", 0.8862, 0.8576, 0.4437], ["O", 0.3046, 0.5239, 0.5007], ["O", 0.3591, 0.7296, 0.8332], ["O", 0.2923, 0.7789, 0.5388], ["N", 0.9805, 0.1512, 0.3471], ["O", 0.4835, 0.7251, 0.732], ["Ti", 0.8098, 0.2549, 0.4725], ["O", 0.2015, 0.2824, 0.4587], ["H", 0.4474, 0.5213, 0.2192], ["H", 0.4264, 0.7345, 0.2276], ["H", 0.8113, 0.3749, 0.2193], ["H", 0.8566, 0.4811, 0.2755], ["H", 0.8781, 0.5399, 0.8187], ["H", 0.8967, 0.635, 0.8776], ["H", 0.7414, 0.5008, 0.8608], ["H", 0.4477, 0.4936, 0.8982]]}, "definitions": "The barrier for holes is the channel's valence edge less the insulator's, and that for electrons is the insulator's conduction edge less the channel's. By our own rule, the glass's valence edge passes over one filled level for every 20 anions, which in oxides usually puts it 0.2 to 0.7 eV under the highest, and with nitrogen can put it further. Its conduction edge passes over up to as many empty levels that are spread over fewer than ten atoms.", "run_times": ["r²SCAN and HSE06 on the channel in our DFT code, 2 runs (3 to 12 atoms): 22 to 28 s each on 16 vCPUs (AMD EPYC, Intel Xeon).", "melt, quench and vibrations of the glass with PET-MAD, 6 runs (107 atoms): 2,569 to 3,257 s each on 4 vCPUs (AMD EPYC).", "r²SCAN relaxation of the glass in our DFT code, 6 runs (107 atoms): 249 to 757 s each on 16 vCPUs (AMD EPYC).", "levels of the glass in our DFT code, once with HSE06 and twice with dielectric-dependent PBE0, 6 runs (107 atoms): 299 to 1,063 s each on 16 vCPUs (AMD EPYC, Intel Xeon).", "melt and quench of the film with PET-MAD, 16 runs (130 atoms): 1,856 to 2,684 s each on 4 vCPUs (AMD EPYC).", "relaxation of the sheet on the film with PET-MAD and D3, 16 runs (166 atoms): 508 to 703 s each on 4 vCPUs (AMD EPYC).", "r²SCAN+rVV10 relaxation of the stack in our DFT code, 16 runs (166 atoms): 76 to 157 s each on 16 vCPUs (AMD EPYC, Intel Xeon)."]}